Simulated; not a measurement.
{"film": "amorphous In–Ga–Zn oxide (In:Ga:Zn = 1:2:1)", "defect": "one H in an oxygen vacancy", "method": "Plane-wave PAW DFT in VASP 6.6.1, with the potentials In_d, Ga_d_GW, Zn, O and H, at 450 eV, in a periodic amorphous cell of about 72 metal atoms, made self-consistent at the one k-point (¼, ¼, ¼). Each run begins with a rough one in PBEsol, which in a charged cell gives a BRMIX warning, as it starts from neutral atoms. Every run is a single point at a structure that r²SCAN relaxed in our DFT code, in a cell that a learned potential had quenched. A defect's structure is a minimum from a search about one site. It needn't be the lowest there, nor its charge the stable one. The cell has one defect for about 100 O, and a uniform background cancels any charge. Its O are matched to the perfect film's by the least movement, which also names any vacant site, and a distance from the defect is from the nearest of that site and its H. r²SCAN and LAK are meta-GGAs, and HSE06 is a screened hybrid. A hyperfine coupling, as ESR or ENDOR sees it, is between the cell's one unpaired electron and a nucleus, with the atoms at rest, scalar relativity and no spin–orbit coupling. It has an isotropic (Fermi contact) part and a dipolar one, and its principal values include both. The core's polarisation is included for O, and left out for the metals. The nuclear g-factors are 5.586 for ¹H, −0.758 for ¹⁷O, 1.231 for ¹¹⁵In, 1.344 for ⁶⁹Ga and 0.350 for ⁶⁷Zn, from PySCF's table. An atom's spin is that within its own sphere, so the atoms' spins add up to less than one, and H's small sphere holds only about 37% of a neutral H atom's. The spread is the share of the atoms over which the spin lies, by the participation ratio of their spins' sizes. The pattern's standard deviation is that in field of all the ESR lines together, resolved splittings included, from the couplings of all the cell's In, Ga and H, taken as those isotopes, over all directions, at a g of 2 and in a much greater field. It isn't one line's width, and where one nucleus gives most of it, ESR may see separate lines. In, Ga and Zn count as bonded to O within 2.65, 2.35 and 2.5 Å, and to H within 2.45, 2.2 and 2.25, and H to O within 1.3.", "film's_making": "The film is modelled by 8 cubic, periodic and stoichiometric cells of 171 atoms, with no surface and no hydrogen of their own. A learned potential cooled each from a melt, at 10 K/ps from 1,900 to 700 K, at no pressure. r²SCAN relaxed the cells to zero pressure, though a cube keeps a shear stress of about 1 GPa, and aged them: it put a vacancy (neutral, and +2) or a proton at each O, or a hydride beside each metal atom, relaxed, undid that and relaxed again, and kept any form that was over 0.04 eV lower with no O–O or metal–metal bond. A wider search can still find lower ones. A sputtered or ALD film isn't made so, and its structure may differ.", "known_errors": "Such a form is almost never the stable one, and many sites have none. Of about 2,100, 99% lay over the mean of the two neighbouring charges in HSE06, and a neutral H atom by 1.7 to 3.2 eV. In eight small radicals in r²SCAN, each element's largest principal values were on average within 3% of those of PySCF with all electrons. In another, whose spin lies in a p orbital of O, r²SCAN's isotropic part there was 50% too large, and HSE06's 4%. At a Zn with spin in its d shell, the core's term that is left out can exceed the isotropic coupling. In six defects' cells in r²SCAN, four k-points moved the largest isotropic coupling by at most 3%, though in three the gap closed, so a larger cell, which wasn't tried, might not hold the electron so. LAK's and HSE06's values are at r²SCAN's structure, and would differ at their own. No second code has repeated a film.", "lab_check": "Against the largest principal values at ten nuclei, of interstitial Zn in ZnSe, H in CaF₂, muonium in MgO and the radicals ZnH, GaO and InO, HSE06's median miss was 5%, with eight within 30%, which passes our bars of 15% and three quarters. r²SCAN's was 5%, and LAK's 6%. But the only Ga and In among them, in GaO and InO, were 46 and 68% too small in HSE06, 30 and 44% in r²SCAN, and 10 and 12% in LAK. We found no measured coupling of a vacancy, or in a film.", "series": "Hyperfine couplings: single H atoms in oxygen vacancies in amorphous In–Ga–Zn oxide (In:Ga:Zn = 1:2:1)", "cell": {"name": "cell 8, site 91", "atoms_with_no_defect": "In18 Ga36 Zn18 O99", "side_Å": 12.93, "film's_density_g/cm³": 5.66}, "charge": "0", "hydrogen_is": "H on metal", "metals_about_the_vacant_site_in_the_perfect_film": "InZn2", "atoms_within_4_Å_of_the_defect_or_described_below,_by_their_numbers_in_this_cell,_xyz_in_Å": "the vacant site: 0.23 0.01 0.04; H 170: 0.00 0.00 0.00; Zn 55: -1.22 -0.28 -1.06; Zn 56: -0.39 1.24 1.14; In 6: 2.63 -0.06 1.05; O 74: -2.43 1.21 -0.51; O 133: 0.12 0.29 2.86; O 79: 0.30 2.90 0.38; O 111: 1.42 -1.70 -2.20; O 126: 2.02 1.52 -1.98; O 96: -2.35 -1.84 -1.48; O 152: -1.17 -0.03 -3.14; Ga 51: 1.60 2.92 -0.89; O 93: -2.80 -0.66 1.96; O 102: -0.38 -2.72 2.14; O 154: -2.03 1.75 2.24; O 136: 3.65 -0.40 -0.81; Ga 35: 2.81 -0.50 -2.53; Ga 37: -3.40 0.96 1.09; O 76: 2.64 -1.74 2.28; Ga 53: -1.77 0.07 3.38; O 166: 0.02 -3.87 -0.77; In 0: 3.22 -3.58 1.42", "electrons": "one more than O²⁻, OH⁻, H⁻ and H₂ need", "spin's_spread": {"r²SCAN": 0.026, "LAK": 0.026, "HSE06": 0.023}, "atom_with_the_most_spin_in_its_sphere": {"r²SCAN": "In 6", "LAK": "In 6", "HSE06": "In 6"}, "nuclei,_which_are_any_H_and_the_atoms_with_the_most_spin_or_contact_density": [{"nucleus": "¹H of atom 170", "neighbours_(and_how_many_O_each_metal_has)": "Zn at 1.64 Å (3 O), Zn at 1.73 Å (3 O); nearest O at 2.76 and 2.88 Å", "spin_in_s,_p_and_d": {"r²SCAN": "0.010 0.001 0.000", "LAK": "0.010 0.001 0.000", "HSE06": "0.009 0.001 0.000"}, "isotropic_coupling_MHz": {"r²SCAN": 40.7, "LAK": 40.7, "HSE06": 35.9}, "principal_values_MHz": {"r²SCAN": [36.6, 37.2, 48.3], "LAK": [36.4, 37.0, 48.5], "HSE06": [31.6, 32.1, 44.0]}}, {"nucleus": "¹¹⁵In of atom 6", "neighbours": "O at 2.09, 2.15, 2.55 and 2.64 Å; nearest metal In at 3.14 Å", "from_the_defect_Å": 2.6, "in_the_perfect_film": "O at 1.99, 2.10, 2.14, 2.20 and 2.30 Å; nearest metal Ga at 3.10 Å", "moved_from_there_Å": 1.67, "spin_in_s,_p_and_d": {"r²SCAN": "0.247 0.072 -0.002", "LAK": "0.260 0.074 -0.006", "HSE06": "0.287 0.067 0.002"}, "isotropic_coupling_MHz": {"r²SCAN": 8107, "LAK": 8607, "HSE06": 8398}, "principal_values_MHz": {"r²SCAN": [8035, 8041, 8246], "LAK": [8523, 8533, 8766], "HSE06": [8321, 8333, 8541]}}, {"nucleus": "¹⁷O of atom 136", "neighbours_(and_how_many_O_each_metal_has)": "Ga at 1.92 Å (5 O), In at 2.15 Å (4 O), In at 2.21 Å (5 O), In at 2.38 Å (6 O)", "from_the_defect_Å": 3.55, "in_the_perfect_film": "Ga at 1.92 Å (5 O), In at 2.10 Å (5 O), In at 2.12 Å (5 O), In at 2.38 Å (6 O)", "moved_from_there_Å": 0.1, "spin_in_s,_p_and_d": {"r²SCAN": "0.007 0.083 0.000", "LAK": "0.007 0.086 0.000", "HSE06": "0.008 0.084 0.000"}, "isotropic_coupling_MHz": {"r²SCAN": -65, "LAK": -66, "HSE06": -67}, "principal_values_MHz": {"r²SCAN": [-48, -48, -98], "LAK": [-50, -51, -97], "HSE06": [-50, -50, -101]}}, {"nucleus": "¹⁷O of atom 76", "neighbours_(and_how_many_O_each_metal_has)": "In at 2.09 Å (4 O), In at 2.11 Å (5 O), Zn at 2.16 Å (4 O), In at 2.25 Å (6 O)", "from_the_defect_Å": 3.73, "in_the_perfect_film": "Zn at 2.11 Å (4 O), In at 2.13 Å (6 O), In at 2.14 Å (5 O), In at 2.20 Å (6 O)", "moved_from_there_Å": 0.32, "spin_in_s,_p_and_d": {"r²SCAN": "0.007 0.063 0.000", "LAK": "0.006 0.066 0.000", "HSE06": "0.008 0.063 0.000"}, "isotropic_coupling_MHz": {"r²SCAN": -59.9, "LAK": -59.6, "HSE06": -64.2}, "principal_values_MHz": {"r²SCAN": [-47.2, -47.4, -85.0], "LAK": [-47.4, -47.7, -83.6], "HSE06": [-51.0, -51.3, -90.2]}}, {"nucleus": "⁶⁷Zn of atom 55", "neighbours": "O at 1.96, 2.00 and 2.09 Å; H at 1.64 Å; nearest metal Zn at 2.81 Å", "from_the_defect_Å": 1.64, "in_the_perfect_film": "O at 1.87, 1.98, 1.98 and 2.12 Å; nearest metal Ga at 2.91 Å", "moved_from_there_Å": 0.04, "spin_in_s,_p_and_d": {"r²SCAN": "0.010 0.009 0.002", "LAK": "0.011 0.010 0.002", "HSE06": "0.010 0.008 0.001"}, "isotropic_coupling_MHz": {"r²SCAN": 47.2, "LAK": 47.8, "HSE06": 42.5}, "principal_values_MHz": {"r²SCAN": [45.2, 45.7, 50.7], "LAK": [45.7, 46.2, 51.5], "HSE06": [40.8, 41.0, 45.6]}}, {"nucleus": "¹¹⁵In of atom 0", "neighbours": "O at 2.08, 2.11, 2.12, 2.16 and 2.17 Å; nearest metal Ga at 3.16 Å", "from_the_defect_Å": 4.88, "in_the_perfect_film": "O at 2.08, 2.13, 2.14, 2.19, 2.24 and 2.37 Å; nearest metal Zn at 3.07 Å", "moved_from_there_Å": 0.33, "spin_in_s,_p_and_d": {"r²SCAN": "0.002 0.002 0.001", "LAK": "0.002 0.002 0.001", "HSE06": "0.002 0.002 0.001"}, "isotropic_coupling_MHz": {"r²SCAN": 70.0, "LAK": 51.9, "HSE06": 67.5}, "principal_values_MHz": {"r²SCAN": [67.0, 67.8, 75.3], "LAK": [48.9, 49.6, 57.0], "HSE06": [64.3, 65.0, 73.1]}}, {"nucleus": "⁶⁷Zn of atom 56", "neighbours": "O at 1.95, 2.03 and 2.04 Å; H at 1.73 Å; nearest metal Zn at 2.81 Å", "from_the_defect_Å": 1.73, "in_the_perfect_film": "O at 1.91, 1.96, 2.02 and 2.03 Å; nearest metal Ga at 2.89 Å", "moved_from_there_Å": 0.21, "spin_in_s,_p_and_d": {"r²SCAN": "-0.002 0.001 0.006", "LAK": "-0.003 0.000 0.007", "HSE06": "-0.002 0.002 0.005"}, "isotropic_coupling_MHz": {"r²SCAN": -10.3, "LAK": -11.9, "HSE06": -8.9}, "principal_values_MHz": {"r²SCAN": [-8.4, -10.7, -11.9], "LAK": [-9.8, -12.3, -13.5], "HSE06": [-7.0, -9.4, -10.4]}}], "ESR_pattern's_standard_deviation_mT": {"whole": {"r²SCAN": 832.0, "LAK": 883.3, "HSE06": 861.8}, "without_the_nucleus_that_adds_most": {"r²SCAN": 7.7, "LAK": 6.0, "HSE06": 7.3}}, "run_times": ["r²SCAN single point with spin, and hyperfine couplings, in VASP (171 atoms): 1,399 s on 16 vCPUs (Intel Xeon).", "LAK single point with spin, and hyperfine couplings, in VASP (171 atoms): 2,893 s on 16 vCPUs (AMD EPYC).", "HSE06 single point with spin, and hyperfine couplings, in VASP (171 atoms): 3,289 s on 32 vCPUs (Intel Xeon)."]}